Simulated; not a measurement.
{"formula": "Ho2SiO4S", "space_group": "Pbcm", "property": "electric field gradients and quadrupole couplings", "method": {"name": "r²SCAN", "program": "our DFT code", "known_error": "In our tests on 74 crystals, 83 quadrupole couplings of various elements lay typically 10% from the measured ones, and within 25% four times in five, though small ones can be far off."}, "notes": ["The gradients are for atoms at rest. Vzz is the tensor's principal value of largest size. A coupling is the size of eQVzz/h, for the isotope's tabulated quadrupole moment Q (Stone, IAEA, INDC(NDS)-0833, 2021). A site's number counts its element's sites in the structure's order.", "Any hyperfine field from the 4f moments of Ho is left out.", "The remaining notes are on the crystal's structure and ground state.", "Ho is calculated as trivalent, with its 4f electrons held in the core, so their moment and levels are left out. Its PAW file is pslibrary's, regenerated with an added f projector that was set by agreement with VASP.", "The gap in r²SCAN is usually too narrow, but the 4f levels that are left out, above all Pr's and Tb's, can really lie inside a wide gap, and make the real one narrower still."], "structure": {"cell": {"a": 6.016, "b": 6.866, "c": 10.594}, "sites": [["Ho", "4c", 0.1129, 0.25, 0], ["Ho", "4d", 0.3482, 0.528, 0.25], ["Si", "4c", 0.6182, 0.25, 0], ["O", "8e", 0.2182, 0.5669, 0.0294], ["O", "8e", 0.455, 0.2395, 0.6224], ["S", "4d", 0.0384, 0.8295, 0.25]], "relaxed_in": "r²SCAN", "starting_structure": "a measured one from the Crystallography Open Database"}, "values": {"sites": {"Ho1": {"Vzz_1e21_V_per_m2": null}, "Ho2": {"Vzz_1e21_V_per_m2": null}, "Si": {"Vzz_1e21_V_per_m2": 2.07, "asymmetry": 0.09}, "O1": {"Vzz_1e21_V_per_m2": 4.15, "asymmetry": 0.15, "Vzz_axis": "towards a neighbouring Si", "isotope": "17O", "quadrupole_coupling_size_MHz": 2.57, "highest_NQR_line_MHz": 0.767}, "O2": {"Vzz_1e21_V_per_m2": 3.17, "asymmetry": 0.09, "Vzz_axis": "towards a neighbouring Si", "isotope": "17O", "quadrupole_coupling_size_MHz": 1.96, "highest_NQR_line_MHz": 0.587}, "S": {"Vzz_1e21_V_per_m2": -3.72, "asymmetry": 0.05, "isotope": "33S", "quadrupole_coupling_size_MHz": 6.24, "highest_NQR_line_MHz": 3.12}}}, "ground_state": {"method": "r²SCAN", "program": "our DFT code", "energy_above_hull_meV_per_atom": 0, "magnetic_order_without_4f_moments": "none"}, "notes_on_the_results": {"notes": ["In 10²¹ V/m², Vzz comes out as +19.0 (asymmetry 0.31) at Ho1 and +14.0 (asymmetry 0.72) at Ho2. That isn't given as a value, since the 4f electrons are frozen as a round shell, which leaves out their own gradient.", "By Löwdin's projections, O1's p orbital along the axis of Vzz holds 1.63 electrons, and the two across it 1.73 each on average; O2's p orbital along the axis of Vzz holds 1.64 electrons, and the two across it 1.72 each on average. These counts move charge from anions to cations, so they compare only between sites with like neighbours, and to about 0.03 electron. In our tests an imbalance of under 0.2 electron followed the gradient poorly."]}, "run_times": {"this_property": ["Our DFT code, r²SCAN single point with electric field gradients (32 atoms, 90 k-points): 11 s on 16 vCPUs (AMD EPYC).", "Our DFT code, r²SCAN single point (32 atoms, 90 k-points): 14 s on 16 vCPUs (AMD EPYC).", "Together these used 6.7 vCPU-minutes."]}}